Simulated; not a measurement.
{"formula": "GaAlVF6", "space_group": "P312", "property": "phonon spectrum", "method": {"name": "harmonic phonons by finite displacements in r²SCAN+U", "program": "The DFT code for the forces and phonopy 4.13 for the dynamical matrices, with our own scripts for the force constants, their interpolation and the sums", "known_error": "In our tests of r²SCAN on magnetic insulators, mostly with a U, the highest optical frequency at Γ, without any longitudinal shift, was typically 1% from the measured one and at worst 35% (17 crystals), and the entropy, which lacks the spins' part, up to 22% too low (4). Those tests had phonopy's usual interpolation, and not this one, which hasn't been tested against measurement. It's least sure for the softest sound waves, which it can make too stiff or too soft, and so for the displacements, above all in layers, chains or molecules."}, "notes": ["The force constants are from frozen waves at 4 distinct wavevectors, on a superlattice that is at least 10 Å across.", "The LO–TO splitting is from Born charges and ε∞ found by perturbation theory with PBEsol+U, on the crystal as relaxed in PBEsol+U, with a U of 2.4 eV on V, so the longitudinal modes and the highest frequency are less sure than the rest.", "The optical frequencies at Γ are without the shift of the longitudinal modes.", "The sums over the modes are given whether or not the crystal survives to each temperature, and leave out anharmonicity, thermal expansion and the spins' part.", "An instability between the calculated wavevectors could be missed, as could a weak one to a uniform strain.", "The Debye temperature is that of a Debye spectrum with the same mean frequency, and can lie far from the usual one, which rests on the sound waves.", "The remaining notes are on the crystal's structure and ground state.", "In our tests on five chlorides and bromides, the gap in r²SCAN with a U was up to 1.5 eV too narrow. We have tested no fluoride, whose gap may be several eV too narrow.", "r²SCAN+U can choose the wrong magnetic order, or give one to a crystal that really has none."], "caution": "The crystal's structure or ground state is in some doubt; see the notes after the results.", "values": {"has_imaginary_modes": false, "highest_frequency_cm-1": 643, "optical_frequencies_at_gamma_cm-1": [60, 67, 67, 116, 146, 146, 231, 237, 250, 250, 322, 322, 365, 365, 368, 368, 421, 421, 429, 438, 523, 545, 568, 568], "highest_longitudinal_frequency_at_gamma_cm-1": 643, "frequencies_at_zone_boundary_cm-1": {"A": [40, 40, 57, 57, 72, 123, 134, 144, 144, 229, 249, 252, 252, 334, 334, 365, 365, 372, 372, 416, 416, 436, 441, 520, 563, 563, 628], "M": [41, 49, 58, 77, 79, 82, 134, 167, 196, 201, 204, 232, 253, 293, 332, 363, 368, 390, 397, 407, 422, 438, 457, 532, 541, 568, 637], "L": [46, 52, 56, 62, 71, 86, 133, 172, 180, 192, 209, 231, 254, 289, 337, 366, 372, 378, 401, 422, 427, 434, 453, 528, 549, 576, 601]}, "dispersion_cm-1": {"(ζ, 0, 0)": {"ζ = 0": [0, 0, 0, 60, 67, 97, 116, 146, 146, 231, 237, 250, 254, 322, 331, 365, 366, 368, 369, 421, 429, 438, 461, 523, 545, 568, 643], "ζ = 1/4*": [22, 40, 64, 67, 77, 109, 112, 148, 149, 210, 225, 257, 264, 306, 320, 363, 365, 380, 386, 416, 425, 444, 456, 528, 542, 568, 640], "ζ = 1/2": [41, 49, 58, 77, 79, 82, 134, 167, 196, 201, 204, 232, 253, 293, 332, 363, 368, 390, 397, 407, 422, 438, 457, 532, 541, 568, 637]}, "(ζ, ζ, 0)": {"ζ = 0": [0, 0, 0, 60, 67, 97, 116, 146, 146, 231, 237, 250, 254, 322, 331, 365, 366, 368, 369, 421, 429, 438, 461, 523, 545, 568, 643], "ζ = 1/3*": [50, 65, 66, 70, 75, 104, 145, 146, 171, 192, 222, 240, 262, 297, 319, 365, 369, 380, 401, 408, 427, 432, 456, 528, 543, 602, 608], "ζ = 1/2": [41, 49, 58, 77, 79, 82, 134, 167, 196, 201, 204, 232, 253, 293, 332, 363, 368, 390, 397, 407, 422, 438, 457, 532, 541, 568, 637]}, "(0, 0, ζ)": {"ζ = 0": [0, 0, 0, 67, 67, 115, 140, 146, 146, 237, 240, 250, 250, 322, 322, 365, 365, 368, 368, 421, 421, 438, 439, 523, 568, 568, 621], "ζ = 1/4*": [24, 24, 49, 63, 65, 121, 137, 144, 146, 231, 246, 251, 251, 326, 330, 365, 365, 367, 373, 418, 419, 437, 440, 521, 564, 566, 624], "ζ = 1/2": [40, 40, 57, 57, 72, 123, 134, 144, 144, 229, 249, 252, 252, 334, 334, 365, 365, 372, 372, 416, 416, 436, 441, 520, 563, 563, 628]}}, "density_of_states": {"bin_width_cm-1": 40, "percent_of_modes": [2, 16, 6, 7, 4, 8, 6, 4, 4, 13, 11, 5, 0, 7, 5, 3, 0]}, "mean_frequency_cm-1": 293, "mean_frequency_by_element_cm-1": {"Ga": 67, "Al": 450, "V": 255, "F": 310}, "debye_temperature_of_the_mean_frequency_K": 561, "widest_gap_cm-1": 59, "branch_groups": [{"branches": 13, "range_cm-1": [0, 272], "kinetic_energy_percent": {"F": 58, "Ga": 23, "V": 14}}, {"branches": 2, "range_cm-1": [289, 337], "kinetic_energy_percent": {"F": 74, "V": 16}}, {"branches": 8, "range_cm-1": [360, 461], "kinetic_energy_percent": {"F": 86, "V": 10}}, {"branches": 1, "range_cm-1": [520, 532], "kinetic_energy_percent": {"F": 94}}, {"branches": 3, "range_cm-1": [541, 643], "kinetic_energy_percent": {"Al": 62, "F": 36}}], "zero_point_energy_meV_per_atom": 54.4, "vibrational_free_energy_meV_per_atom": {"50 K": 54, "100 K": 51, "200 K": 37, "298 K": 15, "600 K": -90, "1000 K": -287}, "vibrational_entropy_J_per_K_mol_atoms": {"50 K": 3.3, "100 K": 8.4, "200 K": 17.7, "298 K": 25.2, "600 K": 40.8, "1000 K": 53.1}, "isochoric_heat_capacity_J_per_K_mol_atoms": {"50 K": 5.1, "100 K": 9.9, "200 K": 17.0, "298 K": 20.5, "600 K": 23.6, "1000 K": 24.5}, "isochoric_specific_heat_at_298_K_J_per_g_K": 0.705, "mean_on_site_force_constant_N_per_m": {"Ga": 24, "Al": 379, "V": 254, "F": 133}, "rms_displacement_along_one_axis_at_298_K_Å": {"Ga": 0.18, "Al": 0.117, "V": 0.117, "F": 0.143}, "rms_displacement_along_one_axis_at_0_K_Å": {"Ga": 0.064, "Al": 0.05, "V": 0.047, "F": 0.067}, "rms_displacement_by_axis_at_298_K_Å": {"Ga": {"c": 0.196, "perpendicular to c": 0.171}, "Al": {"c": 0.142, "perpendicular to c": 0.102}, "V": {"c": 0.145, "perpendicular to c": 0.101}, "F": {"c": 0.163, "perpendicular to c": 0.133}}}, "structure": {"cell": {"a": 5.254, "c": 5.527}, "sites": [["Ga", "1a", 0, 0, 0], ["Al", "1d", "1/3", "2/3", 0.5], ["V", "1f", "2/3", "1/3", 0.5], ["F", "6l", 0.0386, 0.3893, 0.3157]], "relaxed_in": "r²SCAN+U (U = 1 eV on V)", "starting_structure": "a calculated one from the Alexandria database"}, "ground_state": {"method": "r²SCAN+U", "program": "dft", "energy_above_hull_meV_per_atom": 131, "magnetic_order": "ferromagnetic", "kind_of_order_is_decided_in_this_method": false}, "notes_on_the_results": {"notes": ["For the interpolation, each force constant, apart from the dipoles' part, which is summed by Ewald's method, is shared among its pair's periodic images, with weights that fall as the seventh power of their distance, and the shares are then adjusted to meet Born and Huang's conditions of rotational invariance and zero stress. That leaves the modes at the superlattice's own wavevectors as they were calculated.", "The zone's boundary is listed only where a wave doubles the cell. The softest mode there has 61% of its kinetic energy on F, 26% on V and 13% on Al, and moves the atoms mostly perpendicular to c.", "The forces are those of its calculated ferromagnetic order at 0 K.", "The dispersion's lines are in the reciprocal axes of the conventional cell, and run from Γ up to the wave that doubles the primitive cell. A point with * is interpolated, which is least sure for the lowest branches, and can make a real mode imaginary, or an imaginary one real. At ζ = 0 the longitudinal modes have their shift for that direction.", "The remaining notes are on the crystal's structure and ground state.", "The magnetic order is undecided, since the lowest states are too close to rank with confidence.", "The gap depends on the order: in r²SCAN+U and on the same k-points, another state, with opposed spins and no net moment, has a gap that is 0.08 eV wider."]}, "run_times": {"this_property": ["r²SCAN+U single point (9 atoms, 192 k-points, spin-polarised): 27 s on 4 vCPUs (Intel Xeon).", "r²SCAN+U single point, 46 runs (spin-polarised): from 13 s (9 atoms, 192 k-points) to 73 s (18 atoms, 96 k-points) on 16 vCPUs, summing to 24 min.", "PBEsol+U single point (9 atoms, 81 k-points, spin-polarised): 7 s on 4 vCPUs (Intel Xeon).", "PBEsol+U relaxation (9 atoms, 81 k-points, spin-polarised, 6 steps): 14 s on 4 vCPUs (Intel Xeon).", "PBEsol+U relaxation (9 atoms, 7×7×7 k-mesh, spin-polarised, 2 steps): 14 s on 16 vCPUs (Intel Xeon).", "PBEsol+U single point with band energies, 3 runs (9 atoms, 7×7×7 k-mesh, spin-polarised): from 19 s (bands at 18 k-points) to 31 s (bands at 21 k-points) on 4 vCPUs (Intel Xeon), summing to 74 s.", "PBEsol+U DFPT permittivity and Born charges with their ground state (9 atoms, 5×5×5 k-mesh, further k-points of its own for the field's response, spin-polarised): 14 s on 16 vCPUs (Intel Xeon).", "phonopy, phonon spectrum and thermal properties from given force constants (9 atoms): 3 s on 4 vCPUs (AMD EPYC).", "phonopy, phonon spectrum and thermal properties from given force constants (9 atoms): 14 s on 1 vCPU (Intel Xeon).", "phonopy, phonon density of states from given force constants (9 atoms): 6 s on 1 vCPU (Intel Xeon).", "phonopy, phonon dispersion from given force constants (9 atoms): 1 s on 1 vCPU (Intel Xeon).", "Together these used 6.6 vCPU-hours."]}}